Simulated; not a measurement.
{"formula": "RaLa2PdO5", "space_group": "P4/mbm", "property": "relaxed structure and formation energy", "method": {"name": "r²SCAN", "program": "dft", "known_error": "On oxides and halides in our tests, it missed measured formation enthalpies by 0.07 eV per atom and volumes by 1% on average."}, "notes": ["A learned potential took the relaxation's first steps, and DFT finished it. No distortion of lower symmetry was looked for, except any that an order of spins or orbitals brings, so the crystal may be unstable against one.", "The values with spin–orbit coupling rest on a further run, with no atom moved. All the others leave it out.", "The hull is built from a list of measured and predicted phases of these elements, in the same method. Most of those were relaxed by a learned potential and then loosely by DFT, which in a few left the potential's cell as it was.", "In our tests the cohesive energies of 22 transition metals missed by 0.4 eV per atom on average, and a compound carries its elements' errors in proportion.", "A label such as O1 counts that element's sites, in the structure's order.", "Our list of phases has no other structure of this formula, so none was compared.", "Nearly all the compounds of Ra from which the hull is built are copies of like elements' compounds, so a missing competing phase is likelier than usual.", "Radium has no stable isotope, so this crystal is radioactive.", "In our tests on compounds of Rh, Ir, Pd, Pt or Au with oxygen or a halogen, the gap in r²SCAN was typically 30 to 50% narrower than HSE06's, which may itself be too wide."], "structure": {"cell": {"a": 6.926, "c": 5.981}, "sites": [["Ra", "2a", 0, 0, 0], ["La", "4h", 0.1752, 0.6752, 0.5], ["Pd", "2d", 0, 0.5, 0], ["O", "2b", 0, 0, 0.5], ["O", "8k", 0.3603, 0.8603, 0.2474]], "relaxed_in": "r²SCAN", "before_relaxation": {"source": "a guess, made by putting other elements into another crystal's structure, with its cell estimated from like compounds, by learned potentials and a fit to DFT's volumes", "space_group": "P4/mbm", "cell": {"a": 6.907, "c": 5.971}, "sites": [["Ra", "2a", 0, 0, 0], ["La", "4h", 0.1735, 0.6735, 0.5], ["Pd", "2d", 0, 0.5, 0], ["O", "2b", 0, 0, 0.5], ["O", "8k", 0.3599, 0.8599, 0.2496]]}}, "values": {"formation_energy_eV_per_atom": -2.867, "energy_above_hull_meV_per_atom": 0, "cohesive_energy_eV_per_atom": 5.94, "band_gap_eV": 2.73, "gap_is_direct": false, "least_direct_gap_eV": 2.75, "density_g_per_cm3": 7.99, "volume_Å3_per_atom": 15.94, "magnetic_order": "none", "formation_energy_with_spin_orbit_eV_per_atom": -2.867, "band_gap_with_spin_orbit_eV": 2.71, "least_direct_gap_with_spin_orbit_eV": 2.74, "dimensions_of_bonding": 3, "is_polar": false, "nearest_neighbours_Å": {"Pd–O": 2.02, "La–O": 2.36, "Ra–O": 2.99}, "neighbours": {"Ra": "10 O (2 at 2.99 and 8 at 3.06 Å)", "La": "8 O (2 at 2.36, 2 at 2.56 and 4 at 2.66 Å)", "Pd": "4 O at 2.02 Å [PdO₄ square, angles 86 to 94°]", "O1": "4 La at 2.56 Å and 2 Ra at 2.99 Å", "O2": "1 Pd at 2.02 Å, 3 La (1 at 2.36 and 2 at 2.66 Å) and 2 Ra at 3.06 Å"}, "shortest_distances_of_other_pairs_Å": {"La–La": 3.43, "La–Pd": 3.45, "Ra–Pd": 3.46, "Ra–La": 3.93}, "lowest_mixture_of_other_formulas": [{"formula": "La4PdO7", "space_group": "P-1", "share_of_atoms": 0.667, "formation_energy_eV_per_atom": -3.205, "structure_is_by_analogy": true}, {"formula": "Ra2PdO3", "space_group": "Immm", "share_of_atoms": 0.333, "formation_energy_eV_per_atom": -2.039, "structure_is_by_analogy": true}], "energy_above_that_mixture_meV_per_atom": -51}, "notes_on_the_results": {"notes": ["Through its 10 O, Ra shares faces with 8 La, edges with 4 Ra and 4 Pd, and corners with 2 Ra and 8 La. Through its 8 O, La shares faces with 4 Ra and 5 La, edges with 2 Pd, and corners with 4 Ra, 2 La and 2 Pd. Through its 4 O, Pd shares edges with 4 Ra and 4 La, and corners with 4 La.", "The formation energy is relative to bcc Ra, double hcp La, fcc Pd (ferromagnetic in r²SCAN, unlike the real metal; the moments lower that metal by about 10 meV per Pd atom) and O₂ molecules.", "The La₄PdO₇ in the mixture lies 6 meV per atom below a measured form, which is in space group C2/m (COD 1000484).", "The relaxed crystal is itself among the listed phases, one built by analogy with a form of BaPr₂PdO₅.", "No moments survive from a start with parallel spins.", "The band gap is indirect, from Z to a point near k = (0.29, 0.24, 0.5). The least direct gap lies at a point near k = (0.26, 0.25, 0.5). Here k is in the reciprocal axes of the conventional cell."]}, "run_times": {"relaxation_and_ground_state": ["The learned potential PET-MAD, first guess at the structure, which DFT may not use (18 atoms): 13 s on 4 vCPUs (AMD EPYC).", "r²SCAN single point, 3 runs (18 atoms): from 16 s (24 k-points) to 47 s (36 k-points, spin-polarised) on 4 vCPUs (Intel Xeon), summing to 1.8 min.", "r²SCAN relaxation (18 atoms, 36 k-points, 7 steps): 1.8 min on 4 vCPUs (Intel Xeon).", "r²SCAN single point with band energies (18 atoms, 36 k-points, bands at 44 k-points): 16 s on 16 vCPUs (Intel Xeon).", "r²SCAN single point with band energies, 2 runs (18 atoms, 36 k-points): 29 s (bands at 10 k-points) and 32 s (bands at 27 k-points) on 4 vCPUs (Intel Xeon).", "r²SCAN+SOC single point with band energies (18 atoms, 24 k-points, bands at 12 k-points): 2.4 min on 16 vCPUs (Intel Xeon).", "Together these used 61 vCPU-minutes."]}}